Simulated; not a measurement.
{"subject": "Ge with Al on 1.56% of the Ge sites (6.8×10²⁰ cm⁻³)", "series": ["Dopants on 1.56% of the Ge sites of Ge (6.8×10²⁰ cm⁻³)", "Al in Ge"], "host": {"name": "Ge", "space_group": "Fd-3m", "conventional_vectors_ang": {"a": [5.676, 0.0, 0.0], "b": [0.0, 5.676, 0.0], "c": [0.0, 0.0, 5.676]}, "about": "Its lattice was relaxed beforehand in our DFT code, with r²SCAN. Its conduction edge is taken at L, whose valleys hold nearly all of its electrons, though at this lattice most of these methods put the valley at Γ a little lower.", "conduction_edge_at": "L", "valence_edge_at": "Γ"}, "cell": {"about": "One neutral dopant in a periodic cell with the undoped lattice, so the dopants form an ordered array, all of them substitutional, with no pairs, clusters or compensating defects. It doesn't show whether so much can be dissolved, or how much of it would be active in a real sample. In particular, one neutral dopant can't form a negative DX centre by taking another's electron.", "formula": "Ge63Al", "nearest_dopants_apart_ang": 11.4, "vectors_ang": [[11.353, 0.0, 0.0], [0.0, 11.353, 0.0], [0.0, 0.0, 11.353]]}, "structure": {"method": "r²SCAN in VASP 6.6.1 (our patched build), on a k-mesh of 3×3×3, through Γ, with our own optimiser. PBEsol first relaxed 6 starts with no symmetry in a cell of 64 atoms: the dopant on its site, with its neighbours moved out or in, with a bond broken in either of two ways, and shaken. r²SCAN then relaxed the lowest few there, each with the symmetry that it nearly had, and the best once more with no symmetry and a bond stretched. A form with less symmetry is taken only if it's lower by about 0.03 eV. In r²SCAN, a dopant whose valence differs from the replaced atom's began with a moment, and unless one is given lost it, or was lower without it. A hybrid's own relaxation, which wasn't run, might trap a carrier that this leaves free.", "site": "Ge site, beside 4 Ge", "point_group": "-43m", "keeps_the_site's_symmetry": true, "dopant's_move_ang": 0.0, "bonds_ang": ["Ge 2.449", "Ge 2.449", "Ge 2.449", "Ge 2.449"], "the_replaced_atom's_bonds_ang": ["Ge 2.458", "Ge 2.458", "Ge 2.458", "Ge 2.458"], "atoms_near_the_dopant_ang": ["Al 0.000 0.000 0.000", "Ge -1.414 -1.414 -1.414", "Ge -1.414 1.414 1.414", "Ge 1.414 -1.414 1.414", "Ge 1.414 1.414 -1.414", "Ge -0.020 2.838 2.838", "Ge 0.020 2.838 -2.838", "Ge 0.020 -2.838 2.838", "Ge -0.020 -2.838 -2.838", "Ge 2.838 -0.020 2.838", "Ge 2.838 0.020 -2.838", "Ge 2.838 2.838 -0.020", "Ge 2.838 -2.838 0.020", "Ge -2.838 0.020 2.838", "Ge -2.838 -0.020 -2.838", "Ge -2.838 2.838 0.020", "Ge -2.838 -2.838 -0.020"]}, "lattice_strain": {"method": "r²SCAN in VASP 6.6.1 (our patched build): the doped cell's stress, less the undoped cell's and corrected for the plane waves' cutoff and the forces left on its atoms, over the host's stiffness. This is the strain that would free the cell, to first order, averaged over the dopant's orientations. It includes the free carriers' own effect. The bands below are at the undoped lattice, and the gap's further change is the undoped host's under this strain, in r²SCAN.", "known_error": "Against measured lattices, for 17 dopants in Si, Ge, diamond, GaAs, GaSb and two oxides, the median error in the strain over the dopants' density was 0.25 Å³, or 9%, with every sign right, which passed our check. In those oxides, Nb's in SrTiO₃ was 1% too large, and Sn's in In₂O₃ 37% too small. It has no layered host.", "mean_linear_strain_percent": 0.047, "linear_strain_over_the_dopants'_density_ang3": 0.69, "gap's_further_change_eV": -0.005}, "bands": {"method": "Each method is a self-consistent run in VASP 6.6.1 (our patched build) on the structure above, with a Gaussian smearing of 0.08 eV and no spin–orbit coupling. Our own script unfolds its orbitals by projecting them on the host's Bloch states. A doped cell's band edge is where most of the weight of the host's edge state has gone, so the dopant's own states may lie in the gap beyond it. Where the dopant splits degenerate states, an edge or valley is the mean of those that fold onto one k-point of the cell. Changes are from the same cell with no dopant, and an edge's own shift is against the mean potential at the cores of the host's atoms beyond the dopant's neighbours. A share on an atom is that of the weight within all the atoms' spheres. Carriers count as free where over half of their orbital (or 35%, if that gives a whole number of them) lies on the host's few states nearest the edge, or nearly all on its nearest dozen, and the edge itself holds some. Two filled orbitals that share one such state evenly count as one. The plane waves reach 330 eV, with the PAW files Al_GW and Ge_GW. The undoped host's Fermi surface for that many carriers comes from fine k-meshes of its primitive cell, in the same method, at 0 K, and gives the rigid bands' values. The unfolded band's shift and slope at 4 pairs of k-points then give the values with the dopant, and those with the same carriers in a uniform background in its place. Those points lie away from the array's Bragg planes, on HSE06's surface for the nearest of 0.5, 1, 2 or 3 carriers in the cell. An ordered array also slows an orbital just by mixing in the host's states that it folds nearby, as a random alloy wouldn't. So the slope is divided by that which the same mixture of up to 14 of the nearest would have in the rigid bands. The Fermi level and the edges keep the array's repulsion between those states, except among nearly level ones, whose mean is taken. The optical mass is ne²/ε₀ωp², with ωp unscreened, so a measured plasma edge lies lower by about √ε∞. It has no enhancement by phonons. None of these functionals has the carriers' dynamical screening, which narrows a real doped crystal's gap, and only the hybrid has part of their exchange. The absorption edge is the lowest vertical transition that the carriers don't block, whether or not it's allowed, with no excitons or band tails. The band that holds no carriers is taken to shift as its edge does. The array folds host states near the valence edge onto each other, and the dopant's self-consistent potential mixes them. The scattering potential is the root-mean-square matrix element between those that first become nearly level, about 0.38 eV from the edge and 0.55 Å⁻¹ apart, times the cell's volume. Where a second band is nearly level at the same wavevector, the mean includes the element with it too, which may be zero by symmetry. In the Born approximation the rate of scattering between them goes as its square. It isn't a mobility, and says nothing of scattering between other states. It's left out where the dopant mixes them strongly with further levels.", "known_error": "The masses missed our check against measured plasma energies: for 10 pairs of host and dopant, HSE06's median error was 32%, and the meta-GGAs' 19 to 34%. In HSE06, Mo in In₂O₃ got no mass, and counts as a miss. P in Ge was within 1%, Sn in In₂O₃ about 10% too light, C in GaAs 45% too heavy, and Nb in SrTiO₃ 65% too light. Two labs' masses for Al in ZnO themselves differ by a factor of 1.8. The rise of the absorption edge, or of the Fermi level over the valence edge, missed our check: for 10 donors in oxides and GaN, HSE06's was always above the measured one, by a median of 0.24 eV, or 82%, and the meta-GGAs' by 0.23 to 0.29 eV. It had the right order in 39 of the 41 pairs of one lab's samples that differ by over 0.05 eV. The gap's narrowing by carriers missed our check: for Si in β-Ga₂O₃ and Zn in GaAs, HSE06 gave only about 12% of that inferred from measurements, and the meta-GGAs about 5%. In our tests on F in ZnO and Al in Si, a cutoff of 620 eV with finer grids moved the meta-GGAs' change of gap, Fermi level and mass by at most 1%. For Al in 54 atoms of Si, a finer k-mesh moved HSE06's by 3%, 1% and under 1%. The array's shape matters. For 147 dopants in two shapes of cell, scaled to one concentration, r²SCAN's change of gap differed by a median of 0.012 eV (28% of it), and for one in ten by over 0.04 eV, or more than its own size. Between two shapes of cell, for 120 donors and acceptors in r²SCAN, the dopant's effect on the Fermi level differed by a median of 0.006 eV (2% of its depth), and for one in ten by over 0.04 eV (9%). Its effect on the mass differed by under 4% of the mass for nine in ten.", "HSE06, a screened hybrid": {"k_mesh": "2×2×2, shifted off Γ", "spin": "It was run without spin.", "outcome": "Each dopant gives 1 free hole to the host's valence band, or 6.8×10²⁰ cm⁻³.", "undoped_gap_eV": 0.734, "gap_change_eV": -0.032, "conduction_edge": {"shift_eV": 0.06, "weight_kept_percent": 96, "on_the_dopant_percent": 0.5, "split_between": [{"shift_eV": -0.011, "weight_percent": 7}, {"shift_eV": 0.031, "weight_percent": 74}, {"shift_eV": 0.242, "weight_percent": 15}]}, "valence_edge": {"shift_eV": 0.092, "weight_kept_percent": 98, "on_the_dopant_percent": 1.2}, "next_valleys": [{"band": "conduction", "at": "Γ", "from_the_edge_when_undoped_eV": -0.042, "change_eV": 0.032}, {"band": "conduction", "at": "0.81 of the way from Γ to X", "from_the_edge_when_undoped_eV": 0.322, "change_eV": -0.021}], "free_holes": {"with_the_dopant": {"fermi_level_below_the_valence_edge_eV": 0.317, "fermi_level_below_the_conduction_edge_eV": 1.019, "optical_mass_in_electron_masses": 0.286, "unscreened_plasma_energy_eV": 1.81}, "undoped_in_a_uniform_background": {"gap_change_eV": -0.015, "fermi_level_below_the_valence_edge_eV": 0.326, "absorption_edge's_rise_eV": 0.559, "optical_mass_in_electron_masses": 0.284, "unscreened_plasma_energy_eV": 1.82}, "undoped_with_rigid_bands": {"fermi_level_below_the_valence_edge_eV": 0.322, "absorption_edge's_rise_eV": 0.581, "optical_mass_in_electron_masses": 0.285, "unscreened_plasma_energy_eV": 1.82, "states_at_the_fermi_level_per_eV_cm3": 3.4e+21}}, "band_at_the_fermi_surface": {"slope_over_the_undoped_band's": 1.0, "at_each_pair_of_k_points": [1.0, 1.0, 1.0, 1.0], "with_only_the_seven_nearest_put_down_to_the_array": 0.99, "with_the_array's_own_slowing": 0.98, "weight_kept_percent": 97, "on_the_dopant_percent": 1.6, "mostly_in_its_shell": "p", "on_the_replaced_atom_when_undoped_percent": 1.6}, "scattering_potential_for_holes_eV_ang3": 46.0, "notes": ["It's given no absorption edge with the dopant, since the conduction band wasn't followed at that transition's k-point.", "In this method the undoped conduction band has another state 0.03 eV further into the gap than the edge that is followed, and so a narrower gap than is given."]}, "r²SCAN, a meta-GGA": {"k_mesh": "6×6×6, shifted off Γ", "spin": "It was run without spin.", "outcome": "Each dopant gives 1 free hole to the host's valence band, or 6.8×10²⁰ cm⁻³.", "undoped_gap_eV": 0.448, "gap_change_eV": -0.008, "conduction_edge": {"shift_eV": 0.062, "weight_kept_percent": 96, "on_the_dopant_percent": 0.5, "split_between": [{"shift_eV": 0.033, "weight_percent": 74}, {"shift_eV": 0.241, "weight_percent": 15}]}, "valence_edge": {"shift_eV": 0.07, "weight_kept_percent": 98, "on_the_dopant_percent": 1.2}, "next_valleys": [{"band": "conduction", "at": "Γ", "from_the_edge_when_undoped_eV": -0.062, "change_eV": 0.033}, {"band": "conduction", "at": "0.81 of the way from Γ to X", "from_the_edge_when_undoped_eV": 0.346, "change_eV": -0.022}], "free_holes": {"with_the_dopant": {"fermi_level_below_the_valence_edge_eV": 0.317, "fermi_level_below_the_conduction_edge_eV": 0.758, "optical_mass_in_electron_masses": 0.285, "unscreened_plasma_energy_eV": 1.82}, "undoped_in_a_uniform_background": {"gap_change_eV": 0.008, "fermi_level_below_the_valence_edge_eV": 0.327, "absorption_edge's_rise_eV": 0.599, "optical_mass_in_electron_masses": 0.283, "unscreened_plasma_energy_eV": 1.83}, "undoped_with_rigid_bands": {"fermi_level_below_the_valence_edge_eV": 0.328, "absorption_edge's_rise_eV": 0.602, "optical_mass_in_electron_masses": 0.282, "unscreened_plasma_energy_eV": 1.83, "states_at_the_fermi_level_per_eV_cm3": 3.4e+21}, "rigid_bands'_change_with_spin_orbit_coupling": {"fermi_level's_depth_eV": 0.091, "optical_mass_percent": 14}}, "band_at_the_fermi_surface": {"slope_over_the_undoped_band's": 0.99, "at_each_pair_of_k_points": [0.99, 0.99, 0.99, 0.99], "with_only_the_seven_nearest_put_down_to_the_array": 0.98, "with_the_array's_own_slowing": 0.97, "weight_kept_percent": 96, "on_the_dopant_percent": 1.6, "mostly_in_its_shell": "p", "on_the_replaced_atom_when_undoped_percent": 1.6}, "scattering_potential_for_holes_eV_ang3": 46.0, "notes": ["It's given no absorption edge with the dopant, since the conduction band wasn't followed at that transition's k-point.", "In this method the undoped conduction band has another state 0.06 eV further into the gap than the edge that is followed, and so a narrower gap than is given."]}, "TASK, a meta-GGA made for band gaps": {"k_mesh": "6×6×6, shifted off Γ", "spin": "It was run without spin.", "outcome": "Each dopant gives 1 free hole to the host's valence band, or 6.8×10²⁰ cm⁻³.", "undoped_gap_eV": 0.785, "gap_change_eV": -0.008, "conduction_edge": {"shift_eV": 0.07, "weight_kept_percent": 96, "on_the_dopant_percent": 0.5, "split_between": [{"shift_eV": 0.035, "weight_percent": 74}, {"shift_eV": 0.273, "weight_percent": 16}]}, "valence_edge": {"shift_eV": 0.078, "weight_kept_percent": 98, "on_the_dopant_percent": 1.2}, "next_valleys": [{"band": "conduction", "at": "Γ", "from_the_edge_when_undoped_eV": -0.077, "change_eV": 0.04}, {"band": "conduction", "at": "0.81 of the way from Γ to X", "from_the_edge_when_undoped_eV": 0.439, "change_eV": -0.031}], "free_holes": {"with_the_dopant": {"fermi_level_below_the_valence_edge_eV": 0.35, "fermi_level_below_the_conduction_edge_eV": 1.127, "optical_mass_in_electron_masses": 0.266, "unscreened_plasma_energy_eV": 1.88}, "undoped_in_a_uniform_background": {"gap_change_eV": 0.008, "fermi_level_below_the_valence_edge_eV": 0.36, "absorption_edge's_rise_eV": 0.639, "optical_mass_in_electron_masses": 0.263, "unscreened_plasma_energy_eV": 1.89}, "undoped_with_rigid_bands": {"fermi_level_below_the_valence_edge_eV": 0.361, "absorption_edge's_rise_eV": 0.641, "optical_mass_in_electron_masses": 0.262, "unscreened_plasma_energy_eV": 1.89, "states_at_the_fermi_level_per_eV_cm3": 3.1e+21}}, "band_at_the_fermi_surface": {"slope_over_the_undoped_band's": 0.99, "at_each_pair_of_k_points": [0.99, 0.99, 0.99, 0.99], "with_only_the_seven_nearest_put_down_to_the_array": 0.98, "with_the_array's_own_slowing": 0.97, "weight_kept_percent": 96, "on_the_dopant_percent": 1.5, "mostly_in_its_shell": "p", "on_the_replaced_atom_when_undoped_percent": 1.6}, "scattering_potential_for_holes_eV_ang3": 49.0, "notes": ["It's given no absorption edge with the dopant, since the conduction band wasn't followed at that transition's k-point.", "In this method the undoped conduction band has another state 0.08 eV further into the gap than the edge that is followed, and so a narrower gap than is given."]}, "LAK, a meta-GGA made for gaps and bonding": {"k_mesh": "6×6×6, shifted off Γ", "spin": "It was run without spin.", "outcome": "Each dopant gives 1 free hole to the host's valence band, or 6.8×10²⁰ cm⁻³.", "undoped_gap_eV": 0.754, "gap_change_eV": -0.016, "conduction_edge": {"shift_eV": 0.061, "weight_kept_percent": 96, "on_the_dopant_percent": 0.4, "split_between": [{"shift_eV": 0.035, "weight_percent": 84}, {"shift_eV": 0.254, "weight_percent": 12}]}, "valence_edge": {"shift_eV": 0.078, "weight_kept_percent": 98, "on_the_dopant_percent": 1.4}, "next_valleys": [{"band": "conduction", "at": "Γ", "from_the_edge_when_undoped_eV": 0.032, "change_eV": 0.024}, {"band": "conduction", "at": "0.81 of the way from Γ to X", "from_the_edge_when_undoped_eV": 0.301, "change_eV": -0.017}], "free_holes": {"with_the_dopant": {"fermi_level_below_the_valence_edge_eV": 0.312, "fermi_level_below_the_conduction_edge_eV": 1.05, "optical_mass_in_electron_masses": 0.294, "unscreened_plasma_energy_eV": 1.79}, "undoped_in_a_uniform_background": {"gap_change_eV": 0.003, "fermi_level_below_the_valence_edge_eV": 0.321, "absorption_edge's_rise_eV": 0.563, "optical_mass_in_electron_masses": 0.292, "unscreened_plasma_energy_eV": 1.8}, "undoped_with_rigid_bands": {"fermi_level_below_the_valence_edge_eV": 0.322, "absorption_edge's_rise_eV": 0.571, "optical_mass_in_electron_masses": 0.291, "unscreened_plasma_energy_eV": 1.8, "states_at_the_fermi_level_per_eV_cm3": 3.5e+21}}, "band_at_the_fermi_surface": {"slope_over_the_undoped_band's": 0.99, "at_each_pair_of_k_points": [0.99, 0.99, 0.99, 0.99], "with_only_the_seven_nearest_put_down_to_the_array": 0.98, "with_the_array's_own_slowing": 0.97, "weight_kept_percent": 96, "on_the_dopant_percent": 1.8, "mostly_in_its_shell": "p", "on_the_replaced_atom_when_undoped_percent": 1.6}, "scattering_potential_for_holes_eV_ang3": 47.0, "notes": ["It's given no absorption edge with the dopant, since the conduction band wasn't followed at that transition's k-point."]}, "agreement": "The methods agree on the number of free carriers. At the undoped lattice the gap narrows in HSE06 and LAK, and changes by no more than 0.01 eV in r²SCAN and TASK. Against the rigid bands', the optical mass changes by no more than 8% in HSE06, r²SCAN, TASK and LAK."}, "run_times": ["PBEsol relaxation of a doped cell in VASP, 6 runs (64 atoms): 160 to 340 s each on 8 vCPUs (AMD EPYC, Intel Xeon).", "r²SCAN relaxation of a doped cell in VASP (64 atoms): 268 s on 16 vCPUs (AMD EPYC).", "r²SCAN relaxation of a doped cell in VASP (64 atoms): 988 s on 32 vCPUs (AMD EPYC).", "r²SCAN bands of the doped cell in VASP (64 atoms): 293 s on 32 vCPUs (AMD EPYC).", "r²SCAN stress of the doped cell in VASP (64 atoms): 668 s on 16 vCPUs (AMD EPYC).", "r²SCAN stress of the undoped cell in VASP (64 atoms): 479 s on 16 vCPUs (AMD EPYC).", "r²SCAN bands of the undoped cell in VASP (64 atoms): 272 s on 32 vCPUs (Intel Xeon).", "r²SCAN bands of the undoped cell with carriers in a uniform background in VASP (64 atoms): 315 s on 32 vCPUs (AMD EPYC).", "TASK bands of the doped cell in VASP (64 atoms): 395 s on 32 vCPUs (AMD EPYC).", "TASK bands of the undoped cell in VASP (64 atoms): 395 s on 32 vCPUs (AMD EPYC).", "TASK bands of the undoped cell with carriers in a uniform background in VASP (64 atoms): 324 s on 32 vCPUs (AMD EPYC).", "LAK bands of the doped cell in VASP (64 atoms): 271 s on 32 vCPUs (AMD EPYC).", "LAK bands of the undoped cell in VASP (64 atoms): 352 s on 32 vCPUs (AMD EPYC).", "LAK bands of the undoped cell with carriers in a uniform background in VASP (64 atoms): 285 s on 32 vCPUs (Intel Xeon).", "HSE06 bands of the doped cell in VASP (64 atoms): 1,001 s on 32 vCPUs (AMD EPYC).", "HSE06 bands of the undoped cell in VASP (64 atoms): 1,246 s on 32 vCPUs (Intel Xeon).", "HSE06 bands of the undoped cell with carriers in a uniform background in VASP (64 atoms): 1,374 s on 32 vCPUs (AMD EPYC)."]}